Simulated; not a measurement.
{"formula": "ZrGeTe4", "space_group": "Cmc2_1", "property": "relaxed structure and ground state", "method": {"name": "PBE", "program": "VASP 6.6.1", "in_general": "The crystal is relaxed with density functional theory in VASP, a plane-wave PAW code, using PBE, a GGA functional, with spin. DFT starts from a learned potential's guess (PET-MAD or PET-OMat) where that lies near the starting structure, and from the starting structure too where the guess goes far. A few collinear magnetic orders are tried wherever a moment survives, and the relaxation keeps the starting symmetry unless such an order lowers it. All this is at 0 K, for perfectly ordered crystals, without zero-point energy, spin–orbit coupling, a Hubbard U or long-range dispersion forces. VASP gives the energies, forces and stresses, and our own optimiser moves the atoms and the cell, with the stress corrected for the finite cutoff.", "caveats": ["Spin–orbit coupling, which is left out, may narrow or close this gap. In our tests on 257 tellurides, pooled over methods from PBE and r²SCAN to hybrids and G₀W₀, it took 0.2 eV off the gap in the median, and up to 0.6."]}, "values": {"volume_Å3_per_atom": 32.2, "density_g_per_cm3": 5.8, "formation_energy_eV_per_atom": -0.521, "band_gap_eV": 0.42, "least_direct_gap_eV": 0.55, "magnetic_order": "none"}, "structure": {"cell": {"a": 4.027, "b": 17.236, "c": 11.133}, "sites": [["Zr", "4a", 0, 0.1572, 0], ["Ge", "4a", 0, 0.2706, 0.1902], ["Te", "4a", 0, 0.1261, 0.7264], ["Te", "4a", 0, 0.2247, 0.4253], ["Te", "4a", 0, 0.3924, 0.686], ["Te", "4a", 0, 0.4686, 0.4677]], "relaxed_in": "PBE", "starting_structure": "a measured one from the Crystallography Open Database", "before_relaxation": {"space_group": "Cmc2_1", "cell": {"a": 3.979, "b": 15.93, "c": 10.996}, "sites": [["Zr", "4a", 0, 0.1516, 0], ["Ge", "4a", 0, 0.2722, 0.1904], ["Te", "4a", 0, 0.1187, 0.7267], ["Te", "4a", 0, 0.221, 0.4236], ["Te", "4a", 0, 0.4, 0.6875], ["Te", "4a", 0, 0.4846, 0.4709]]}}, "measured": ["Measured at 150 K: a = 3.979 Å, b = 15.930 Å and c = 10.996 Å (Lee et al., Acta Crystallographica E, 2007; COD 2215468). The relaxed volume is 10.9% larger. In the measured cell, the relaxed fractional coordinates put every atom within 0.26 Å of its measured place."], "notes_on_the_results": {"notes": ["Relaxed ZrGeTe₄: space group Cmc2_1, 12 atoms in the primitive cell, 32.20 Å³ per atom, 5.80 g/cm³", "Neighbours: Zr has 1 Ge at 2.88 Å and 7 Te (4 at 2.98, 2 at 3.01 and 1 at 3.09 Å). Ge has 5 Te (2 at 2.72, 1 at 2.73 and 2 at 3.46 Å) and 1 Zr at 2.88 Å [2 more Te at 3.57 Å]. Te1 has 2 Ge at 2.72 Å (96° apart) and 1 Zr at 3.09 Å. Te2 has 1 Ge at 2.73 Å and 2 Zr at 2.98 Å. Te3 has 1 Te at 2.76 Å, 2 Zr at 3.01 Å and 2 Ge at 3.46 Å. Te4 has 1 Te at 2.76 Å and 2 Zr at 2.98 Å.", "The strongest bonds, judged by their lengths, form layers, and the shortest contact between those is Te–Te at 3.95 Å.", "DFT ends in this structure both from the starting structure and from a learned potential's guess.", "Formation energy: −0.521 eV per atom, from hcp Zr (space group P6_3/mmc), Ge (space group Fd-3m) and trigonal Te (space group P3_121).", "Magnetism: no moments survive from a start with parallel spins.", "Band gap (PBE): 0.42 eV, indirect, from the zone-boundary point k = (0, 1, 0) to the zone-boundary point k = (0, 0, 0.5). The least direct gap is 0.55 eV, at the zone-boundary point k = (0, 1, 0). Spin–orbit coupling, which is left out, may narrow or close this gap. In our tests on 257 tellurides, pooled over methods from PBE and r²SCAN to hybrids and G₀W₀, it took 0.2 eV off the gap in the median, and up to 0.6. Here k is in the reciprocal axes of the conventional cell."]}, "run_times": {"this_calculation": ["VASP, PBE single point, 4 runs (12 atoms): from 62 s (20 k-points, spin-polarised, light settings) to 1.7 min (80 k-points) on 16 vCPUs, summing to 5.6 min.", "The learned potential PET-OMat, finite-difference Hessian to precondition DFT's relaxation, 4 runs (12 atoms): 10 to 11 s each on 4 vCPUs (AMD EPYC), summing to 42 s.", "VASP, PBE relaxation, 4 runs (12 atoms): from 2.7 min (20 k-points, 3 steps) to 5.0 min (48 k-points, 5 steps) on 16 vCPUs, summing to 15 min.", "VASP, PBE single point with band energies (12 atoms, 81 k-points, bands at 170 k-points): 6.0 min on 16 vCPUs (AMD EPYC).", "Together these used 7.1 vCPU-hours."]}}